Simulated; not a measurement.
{"property": "XPS core-level shifts at a defect", "host": "bixbyite In₂O₃", "formula": "In2O3", "space_group": "Ia-3", "defect": "Ca on a site of In", "symbol": "Ca_In(-1)", "charge": -1, "series": ["Core-level shifts of the host's atoms around a guest on a site of In in bixbyite In₂O₃"], "method": "Every value is calculated by DFT, and not measured, in the plane-wave PAW program VASP 6.6.1. The cell has 160 sites, on a lattice from r²SCAN in our DFT code, with one mean-value k-point, a cutoff of 410 eV and the PAW files Ca_sv, In_d and O. The start is the lowest state of this charge in an earlier search of many sites, shapes and spins, in r²SCAN and HSE06. Its relaxation is in the meta-GGA r²SCAN, as a closed shell. That state's bonds, charges and core levels are used to choose at most three atoms, within 5.5 Å of the defect. On that structure, r²SCAN, the screened hybrid HSE06 and the GGA PBEsol give each one's binding energy as the difference of two total energies (ΔSCF), without and with a whole core hole. Its electron leaves the cell, the valence electrons relax, and the atoms and the other core electrons are held. The hole has no spin, and there is no spin–orbit coupling. Such an energy holds a constant of the PAW file, so only its shift is given, from a reference in the same supercell. Our own code aligns each cell with the perfect one by its far atoms' core levels, and takes out the potential of a charged defect's images, as Kumagai and Oba's point charges (Phys. Rev. B 89, 195205) in the crystal's calculated static permittivity. Bader charges are from critic2, with the smooth valence density summed in the whole density's basins, so they can differ from all-electron ones. The warm-ups start from neutral atoms' density, which in a charged cell draws a harmless warning from VASP's mixer (BRMIX).", "definitions": "A positive shift is to a higher binding energy. It's that between two peaks of one sample, with one Fermi level, in the limit of few defects. A defect that moves the Fermi level also moves all the peaks together, which isn't counted. A charged defect's own potential is counted, with no screening by free carriers or by a nearby defect of the other sign. The initial-state part is from the Kohn–Sham core level in the ground state, and the screening part is the rest, which is negative where the electrons screen the hole better than at the reference. The final state is the one that an SCF with a closed shell reached, and there are no satellites, widths or intensities. Few atoms lie beside a dilute defect, so a shift doesn't show that its peak could be seen. A small v is a vacancy.", "lab_check": "This method missed its lab check, whose mark was a mean miss of 25%. On 36 shifts of a host's atom with one or two known bonds changed, r²SCAN's mean miss was 0.63 eV, or 56% of the measured shifts' mean size (59% in HSE06 and 52% in PBEsol). Of the 34 that were measured at 0.3 eV or more, it gave 33 the right sign and 1 almost no shift, but it gave the smaller shift of Si–H in silicon the wrong sign. All are lines of O, C, Si, Ge or As, so no metal's line was checked, and none was measured at a lone defect in a bulk crystal. They are of the same bond at a surface, at an interface or in a film, where its strain, screening and charge differ. Our shift was too large in 13 of the 14 where our defect was charged (mostly O–H), and too small in 15 of the 22 where it was neutral. On 6 shifts between two forms of a guest, mostly in heavily doped or implanted samples, r²SCAN's mean miss was 2.55 eV (89%), with every sign right. Most of that miss is from two shifts in SiO₂ between forms of opposite charge, which it made about 2.5 times too large.", "known_error": "In our tests in r²SCAN, a cell about twice as large moved 35 shifts at 16 charged defects by a mean 0.02 eV (1.5% of their mean size) and at most 0.08, and 12 shifts at 6 neutral ones by a mean 0.04 eV (6%) and at most 0.15, at a deep defect in silicon. A cutoff of 600 eV with harder PAW files for the light elements moved 20 shifts by a mean 0.01 eV (0.7%). Like atoms' core levels in the perfect cells differ by up to 0.04 eV, and mostly by under 0.01, so a shift of under 0.1 eV means little. Searching 61 defects again, with three times the random moves, found a lower state at 7 of their 183 stable charges (4%).", "notes": ["Ca's own line isn't given, as this defect is the reference for Ca's other forms in this crystal."], "lines": [{"line": "O 1s", "atom": "O5", "which": "the O whose bonds the defect changes most, or one of several such, which is on or near a site of its own, 2.3 Å from the nearest part of the defect", "neighbours_in_r²SCAN": "3 In at 2.09 to 2.20 Å and 1 Ca at 2.31 Å", "Bader_charge_in_r²SCAN_e": -1.31, "against": "the line of O in the perfect crystal", "shift_eV": {"r²SCAN": -0.68, "HSE06": -0.7, "PBEsol": -0.65}, "agreement_between_methods": "The three methods agree on the sign. They span 0.05 eV, or 7% of their mean size.", "parts_in_r²SCAN_eV": {"initial_state": -0.8, "screening": 0.12}, "alignment_and_images_included_in_r²SCAN_eV": -0.33, "reference_sites_in_r²SCAN": [{"neighbours": "4 In at 2.13 to 2.23 Å", "Bader_charge_e": -1.29}]}, {"line": "In 3d", "atom": "In12", "which": "of the In at and around the defect, the one with the largest initial-state shift, which is on or near a site of its own, 3.4 Å from the nearest part of the defect", "neighbours_in_r²SCAN": "6 O at 2.14 to 2.26 Å", "Bader_charge_in_r²SCAN_e": 1.92, "against": "the line of In on the same kind of site in the perfect crystal", "shift_eV": {"r²SCAN": -0.42, "HSE06": -0.43, "PBEsol": -0.4}, "shift_from_the_mean_line_of_all_its_sites_eV": {"r²SCAN": -0.41, "HSE06": -0.42, "PBEsol": -0.39}, "agreement_between_methods": "The three methods agree on the sign. They span 0.03 eV, or 7% of their mean size.", "parts_in_r²SCAN_eV": {"initial_state": -0.43, "screening": 0.01}, "alignment_and_images_included_in_r²SCAN_eV": -0.33, "reference_sites_in_r²SCAN": [{"share": 0.25, "neighbours": "6 O at 2.18 Å", "Bader_charge_e": 1.94, "shift_from_the_mean_eV": -0.04}, {"is_this_atom's": true, "share": 0.75, "neighbours": "6 O at 2.13 to 2.23 Å", "Bader_charge_e": 1.93, "shift_from_the_mean_eV": 0.01}]}], "structure_in_r²SCAN": {"shape": "One Ca lies on a 6-fold site of In, with 6 O at 2.31 Å. The site of In that holds Ca is of kind 1 of 2, which has 6 O at 2.18 Å in the perfect crystal.", "largest_force_eV_per_Å": 0.02, "triplet_above_the_closed_shell_at_this_structure_and_k_point_eV": 2.34, "nearest_and_most_shifted_atoms": {"columns": "atom, x, y and z (Å from the defect's middle), Bader charge (e), and initial-state shift (eV; In 3d and O 1s) from its own site in the perfect crystal, or for one of the defect's own atoms from its reference", "rows": ["Ca1 0.000 0.000 0.000 +1.58 –", "O2 1.505 1.396 -1.064 -1.31 -0.80", "O3 -1.505 -1.396 1.064 -1.31 -0.80", "O4 -1.396 1.065 -1.504 -1.31 -0.80", "O5 1.396 -1.065 1.504 -1.31 -0.80", "O6 1.065 -1.505 -1.396 -1.31 -0.80", "O7 -1.065 1.505 1.396 -1.31 -0.80", "In8 2.206 -0.015 -2.540 +1.92 -0.43", "In9 0.016 2.541 -2.205 +1.92 -0.42", "In10 -0.015 -2.540 2.206 +1.92 -0.42", "In11 -2.205 0.016 2.541 +1.92 -0.43", "In12 2.541 -2.205 0.016 +1.92 -0.43", "In13 -2.541 2.206 -0.015 +1.92 -0.43", "In14 -2.881 0.020 -2.546 +1.92 -0.35", "In15 2.881 -0.019 2.547 +1.92 -0.35", "In16 -2.546 -2.881 0.020 +1.92 -0.34"]}, "primitive_cell_Å": ["5.0785 5.0785 5.0785", "5.0785 -5.0785 -5.0785", "-5.0785 5.0785 -5.0785"], "supercell_matrix": [[-1, 1, 0], [-1, -1, -2], [-1, -2, -1]], "nearest_image_Å": 14.4}, "run_times": ["r²SCAN relaxation in VASP, with core levels and a triplet's single point (160 atoms): 765 s on 16 vCPUs (AMD EPYC).", "r²SCAN relaxation of the perfect cell in VASP, with core levels and Bader charges (160 atoms): 545 s on 16 vCPUs (AMD EPYC).", "r²SCAN single point in VASP, and its Bader charges in critic2, 2 runs (160 atoms): 644 to 965 s each on 16 vCPUs (AMD EPYC).", "r²SCAN single points without a core hole and with each, in VASP, from a semilocal warm-up, 3 runs (160 atoms): 1,473 to 2,514 s each on 16 vCPUs (AMD EPYC).", "HSE06 single point without a core hole, in VASP, from a semilocal warm-up, 2 runs (160 atoms): 1,614 to 2,526 s each on 16 vCPUs (AMD EPYC, Intel Xeon).", "HSE06 single point with a core hole, in VASP, from a semilocal warm-up, 5 runs (160 atoms): 1,408 to 3,129 s each on 16 vCPUs (AMD EPYC, Intel Xeon).", "PBEsol single points without a core hole and with each, in VASP, from a semilocal warm-up, 3 runs (160 atoms): 446 to 1,126 s each on 16 vCPUs (AMD EPYC, Intel Xeon).", "PBEsol single point without a core hole, in VASP, from a semilocal warm-up (160 atoms): 215 s on 16 vCPUs (AMD EPYC)."]}